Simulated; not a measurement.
{"step": "SiHF2* → SiHF* + F*", "face": "Mo(111)", "about": "Part of a network of reactions for the thermal atomic layer deposition of Mo on itself. The slab was cut from the crystal at rev-vdW-DF2's lattice (a = 3.149 Å), and is 9.7 Å thick, with its lowest 50% of atoms held. In rev-vdW-DF2 its surface energy is 8% above that of the lowest face that was tried, (110). In rev-vdW-DF2's tests of this slab with Cl, CO and an adatom, a finer k-mesh than the energies' moved an energy of adsorption by up to 0.03 eV (1.5%), a wider cell (where the site was the same) by 0.010 eV (0.6%), and more held layers by 0.06 eV (3.7%), where the percentages are of those energies' mean size.", "method": "Plane-wave PAW DFT in our DFT code. rev-vdW-DF2 made the structures and vibrations, from starts that learned potentials proposed, and r²SCAN+rVV10, optB88-vdW and RPBE are single points on those structures. optB88-vdW is close kin to rev-vdW-DF2, so their agreement shows little, and RPBE has no dispersion, so it binds large fragments too weakly. A star marks what is adsorbed. Each fragment is alone in its cell on a clean face, where a film that grows is crowded and rough. Energies are electronic, with no zero-point energy unless they say so. The slab is Mo84, with its lowest 42 atoms held, in a cell of 1.20 nm² by 25 Å, with a dipole correction. Its k-mesh is 2×2 shifted for structures and 3×3 shifted for energies, which are extrapolated from a Gaussian smearing of 0.2 eV. Each energy had a search for lower electronic states. rev-vdW-DF2's also tested for a magnet, and the other methods have spin only where it found one. Wavenumbers are with the slab held still, so by the reduced mass the stretch of a bond to one of its atoms is too low, by up to about half where that atom is much the lighter. Reactants and products are each at their lowest found, and apart, from runs that aren't among those timed here. Atoms count as bonded within 1.22 times the sum of their covalent radii plus 0.1 Å, and hollows of different stacking aren't told apart.", "search": "The learned potential PET-MAD began 18 scans and 40 guesses with the bonds half made, and refined the lowest, which it also tried at 24 other places. Another learned potential climbed from 32 copies of the lowest tops. DFT tried 1 of the lowest paths, and a lower one may exist. Moves between sites and conformers are taken to be faster than the step. One calculator jumped between all these structures, which is the likely cause of any warning on its trajectory's energy.", "known_errors": ["Against 15 barriers of small molecules on Ru, Rh, Ir and NiAl, derived from measurements (three are those of functionals that match molecular beams, one of them RPBE), the mean absolute error was 0.41 eV (46% of the mean size) in rev-vdW-DF2, 0.50 (55%) in r²SCAN+rVV10, 0.35 (39%) in optB88-vdW and 0.16 (18%) in RPBE. On average rev-vdW-DF2 put the 7 from the gas 0.56 eV (77%) too low, the 5 splittings on the surface 0.29 eV (31%) too low and the 3 recombinations 0.28 eV (22%) too high. In rev-vdW-DF2, 29 differences between them of over 0.2 eV (0.87 on average) were 58% off, and 86% had the right sign. So rev-vdW-DF2 missed our pass mark (0.2 eV and 25%, with differences under 50% off and 85% right in sign). RPBE met it. Trends between faces are barely tested. No measured case had a halogen, a precursor or a large ligand, or was on Mo or a silicide.", "A random 162 steps were searched again on PET-MAD alone, about three times as hard and from another seed. In rev-vdW-DF2 its top was over 0.1 eV lower (about 14% of a typical barrier) in 24, and that much higher in 11. Only 10 of the lower ones were converged saddles that lead to the products, and those were at most 0.5 eV lower.", "As a test of the program alone, VASP made r²SCAN+rVV10 single points on the same structures for 1099 steps of smaller fragments without spin. Its barriers differed from our DFT code's by a mean 0.004 eV (0.6% of their mean size), and by at most 0.03."], "outcome": "The top is a saddle that was converged on DFT's forces, with a negative curvature along its mode. DFT relaxations from its two sides gave the structures before and after it. Those could stop at 0.05 eV/Å, so either may be a shelf and no true minimum.", "top_above_the_reactants_eV": {"rev-vdW-DF2": 0.41, "r²SCAN+rVV10": 0.5, "optB88-vdW": 0.42, "RPBE": 0.32, "range": "0.18 eV, 44% of their mean size (0.09 eV without RPBE)"}, "reaction_energy_eV": {"rev-vdW-DF2": -0.09, "r²SCAN+rVV10": 0.02, "optB88-vdW": -0.1, "RPBE": -0.25, "range": "0.27 eV, 235% of their mean size (0.12 eV without RPBE)", "signs": "too near zero to tell"}, "rates": {"about": "By transition-state theory, at kT/h over the highest in free energy of the top and the two sides, with no tunnelling, diffusion or count of equivalent paths. Where two fragments meet, a constant is per site, and is to be multiplied by both coverages. The adsorbate's atoms vibrate harmonically on a rigid slab, with imaginary modes and those under 50 cm⁻¹ raised to that, which understates the entropy of what is loosely bound.", "°C": [200, 300, 400], "forward": {"rev-vdW-DF2_zero_point_change_to_the_top_eV": -0.04, "rev-vdW-DF2_prefactor_over_the_top_at_300_°C_per_s": "1.3e+13", "log10_rate_constant_per_s": {"rev-vdW-DF2": [9.1, 9.8, 10.4], "r²SCAN+rVV10": [8.1, 9.0, 9.7], "optB88-vdW": [9.0, 9.8, 10.3], "RPBE": [10.0, 10.6, 11.0], "range": [1.9, 1.6, 1.3], "range_without_RPBE": [1.0, 0.8, 0.7]}}, "backward": {"rev-vdW-DF2_zero_point_change_to_the_top_eV": 0.0, "rev-vdW-DF2_prefactor_over_the_top_at_300_°C_per_s": "3.3e+12", "log10_rate_constant_per_s": {"rev-vdW-DF2": [7.2, 8.1, 8.8], "r²SCAN+rVV10": [7.4, 8.3, 8.9], "optB88-vdW": [6.9, 7.9, 8.6], "RPBE": [6.4, 7.5, 8.3], "range": [1.0, 0.8, 0.6], "range_without_RPBE": [0.5, 0.4, 0.3]}}}, "in_rev-vdW-DF2": {"apart": {"SiHF2*": "F to 1 Mo (×2); Si to 6 Mo; H to 1 Mo", "F*": "F to 1 Mo", "SiHF*": "F to 1 Mo; Si to 7 Mo; H to 1 Mo"}, "along_the_path": {"before": {"eV_against_the_top_on_the_structures_mesh": -0.4, "parting_F1–Si2_Å": 1.71, "bonded": "F to 1 Mo (×2); Si to 6 Mo; H to 1 Mo"}, "top": {"eV_against_the_top_on_the_structures_mesh": 0.0, "parting_F1–Si2_Å": 2.37, "bonded": "F to 1 Mo; Si to 7 Mo; H to 1 Mo"}, "after": {"eV_against_the_top_on_the_structures_mesh": -0.22, "parting_F1–Si2_Å": 3.42, "bonded": "F to 1 Mo; Si to 6 Mo; H to 1 Mo"}}, "at_the_top": {"bonds_to_the_slab_Å": {"F1–Mo(s)": [1.99], "Si2–Mo(s)": [2.45, 2.55, 2.81, 2.86, 2.88, 3.04, 3.19], "H3–Mo(s)": [1.95]}, "own_bonds_Å": {"Si2–H3": 1.63, "Si2–F4": 1.66}, "bader_charge_e": -1.07, "bader_charges_e": {"F1": -0.7, "Si2": 1.08, "H3": -0.59, "F4": -0.86}, "work_function_eV": {"clean": 4.27, "with_it": 4.7}, "d_band_centre_of_the_bonded_atoms_when_clean_eV": -0.17, "largest_move_of_a_slab_atom_Å": 0.14, "wavenumbers_cm-1": "156i 88 108 131 172 211 292 437 475 719 1182 1452", "structure_Å": "F1 0.00 0.00 2.00; Si2 -2.07 0.34 0.89; H3 -2.21 1.74 1.71; F4 -2.56 -0.66 2.13; Mo(s) 0.62 -0.29 0.13; Mo(s) -1.91 0.18 -1.55; Mo(s) -4.46 0.68 -0.69; Mo(s) -1.07 -2.24 -0.71; Mo(s) -0.21 2.13 -0.71; Mo(s) -2.77 2.66 0.09; Mo(s) -3.66 -1.82 0.04"}}, "run_times": ["a search for a fragment's poses with the learned potential PET-MAD (88 atoms): 632 s on 16 vCPUs (Intel Xeon).", "a search for a step's saddles with the learned potential PET-MAD (88 atoms): 783 s on 16 vCPUs (AMD EPYC).", "rev-vdW-DF2 search for a saddle and its ends in our DFT code, with the learned potential PET-MAD choosing the steps (88 atoms): 1,463 s on 16 vCPUs (Intel Xeon).", "rev-vdW-DF2 relaxation of a slab in our DFT code (84 atoms): 71 s on 16 vCPUs (Intel Xeon).", "rev-vdW-DF2 single point on a slab in our DFT code, with a search for lower electronic states, 3 runs (84 to 88 atoms): 55 to 929 s each on 16 vCPUs (AMD EPYC, Intel Xeon).", "r²SCAN+rVV10 single point on a slab in our DFT code, with a search for lower electronic states, 2 runs (84 to 88 atoms): 183 to 740 s each on 16 vCPUs (AMD EPYC, Intel Xeon).", "optB88-vdW single point on a slab in our DFT code, with a search for lower electronic states, 2 runs (84 to 88 atoms): 81 to 462 s each on 16 vCPUs (Intel Xeon).", "RPBE single point on a slab in our DFT code, with a search for lower electronic states, 2 runs (84 to 88 atoms): 70 to 168 s each on 16 vCPUs (AMD EPYC, Intel Xeon).", "searches for saddles and their ends with a learned potential, and not DFT (88 atoms): 26 s on one shared H100.", "rev-vdW-DF2 force constants of an adsorbate by finite differences in our DFT code (88 atoms): 617 s on 16 vCPUs (AMD EPYC)."]}